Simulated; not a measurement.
{"formula": "V2Ni3B2", "space_group": "Cmmm", "property": "optical response and colour of a metal", "method": {"name": "r²SCAN", "program": "dft", "known_error": "In our tests on 21 metals, its reflectance near 633 nm missed the measured one by 4 percentage points in the median, but by 19 to 28 in copper, TiN and AuAl₂, and in an earlier test by 38 in VN."}, "notes": ["The spectrum is that of independent particles, without local fields or spin–orbit coupling. The free electrons' damping isn't calculated, but taken as 0.1 eV. The transitions between bands are smeared by 0.1 eV, and their lifetimes, which would smooth peaks and dips, are left out.", "A reflectance is a flat surface's at normal incidence, and the colour is that of its mirror reflection in daylight. They and ε are means over polarisations. The film is free-standing and has that mean ε, and the sunlight is AM1.5G. The sphere is far smaller than the wavelength, and a value for a range is a mean over photon energy.", "The lowest plasmon is taken as the first energy at which ε₁ rises through zero with an ε₂ under 2, or under 5 if that zero is sharp. The strongest peak of energy loss can lie far higher. Over 8 eV ε₁ often grazes zero, so the plasmon can be many eV wide, and another zero could have counted. Its energy hasn't been tested against measurement."], "structure": {"cell": {"a": 2.926, "b": 15.192, "c": 3.035}, "sites": [["V", "4i", 0, 0.1721, 0], ["Ni", "2a", 0, 0, 0], ["Ni", "4j", 0, 0.4193, 0.5], ["B", "4j", 0, 0.2807, 0.5]], "relaxed_in": "r²SCAN", "starting_structure": "a calculated one from the Alexandria database"}, "values": {"unscreened_plasma_energy_of_free_electrons_eV": 3.61, "least_unscreened_plasma_energy_over_polarisations_eV": 2.29, "polarisation_of_plasmon_and_onset": "along a", "lowest_plasmon_eV": 11.9, "interband_onset_eV": null, "reflectance_percent": {"450 nm": 57, "550 nm": 57, "633 nm": 59, "650 nm": 59}, "permittivity_at_633_nm": {"ε1": -3.1, "ε2": 24}, "interband_ε2": {"0.5 eV": 95, "0.75 eV": 74, "1 eV": 55, "1.25 eV": 42, "1.5 eV": 31, "2 eV": 23, "3 eV": 19, "5 eV": 8.0}, "plasmonic_quality_−ε1/ε2_at_633_nm": 0.13, "colour_CIELAB": {"L*": 80, "a*": 1, "b*": 1, "C*": 1}, "sunlight_absorbed_by_an_opaque_piece_percent": 36, "daylight_through_a_10_nm_film_percent": 19, "width_of_hyperbolic_range_eV": 0.0, "absorption_of_a_small_sphere_in_water_um2_per_um3": {"400 to 700 nm": 12, "700 to 1350 nm": 4.0}, "mean_interband_ε2_from_800_to_2500_nm": 57}, "ground_state": {"method": "r²SCAN", "program": "dft", "energy_above_hull_meV_per_atom": 82, "magnetic_order": "none"}, "notes_on_the_results": {"notes": ["The free electrons' plasma energy is 3.61 eV (4.1 along a, 2.3 along b and 4.1 along c). The plasmon is given for light polarised along a, where the crystal conducts best. That polarisation's ε₁ first rises through zero at 7.58 eV, but with an ε₂ of 4.1 that is too damped to count as a plasmon. With such a loss a zero counts only if its width is under a fifth of its energy, and this one's width is 3.15 eV. The lowest zero that is sharp, or has little loss, is the plasmon at 11.90 eV.", "For light polarised along a, the ε₂ of the transitions between bands is already over 1 at 0.3 eV, the lowest energy that is looked at, so no onset is given. A clear window, in which it stays under 1 just above the plasmon, is looked for only where the plasmon lies under 5 eV.", "At 633 nm, depending on the polarisation, it reflects 57% along a, 62% along b and 58% along c, a contrast of 5 points.", "The absorption of a small sphere of it in water has no strong, clear peak between 0.5 and 5 eV, but rises to 66 μm² per μm³ by 5 eV. The sphere's plasmon needs ε₁ near −3.5 and a small ε₂.", "From 0.3 eV, the lowest energy that is looked at, to 1.30 eV, ε₁ is negative for one polarisation and positive for another, and that is the widest of several such stretches. But to count as hyperbolic it has to be larger in size than ε₂ in both, and no such range is 0.05 eV wide. Within that stretch it comes nearest at 0.86 eV, where ε is −35 + 71i along a, 34 + 70i along b and −36 + 74i along c."]}, "run_times": {"this_property": ["r²SCAN single point with independent-particle optics (7 atoms, 800 k-points, 94 bands, k·p interpolation between the k-points): 47 s on 4 vCPUs (AMD EPYC)."]}}